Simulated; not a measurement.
{"fragment": "Al(C2H5)2Cp", "formula": "AlC9H15", "abbreviations": {"Cp": "cyclopentadienyl, C5H5"}, "face": "γ-TiAl(110)", "about": "Part of a network of reactions for the thermal atomic layer deposition of TiAl on itself. The slab was cut from the crystal at rev-vdW-DF2's lattice (a = 2.808, c = 4.064 Å), and is 8.4 Å thick, with its lowest 57% of atoms held and Al outermost. Its indices are those of the usual four-atom cell, whose a is √2 times that one. In rev-vdW-DF2 it had the lowest surface energy, by only 1 to 3%, of 8 endings of 5 low-index faces that aren't polar, each in its smallest cell, at chemical potentials midway between those of the film's equilibria with its two neighbouring solids. In rev-vdW-DF2's tests of this slab with Cl, CO and an adatom, a finer k-mesh than the energies' moved an energy of adsorption by up to 0.02 eV (1.3%), a wider cell (where the site was the same) by 0.02 eV (1.4%), and more held layers by 0.09 eV (6.0%), where the percentages are of those energies' mean size. The film is taken to be this form of the crystal, though it may grow in another, or be amorphous. The clean slab has no moment in rev-vdW-DF2, but r²SCAN+rVV10 has a magnetic state that is 5 meV an atom lower, which isn't used.", "method": "Plane-wave PAW DFT. rev-vdW-DF2 made the structures and vibrations, from starts that learned potentials proposed, and r²SCAN+rVV10, optB88-vdW and RPBE are single points on those structures. optB88-vdW is close kin to rev-vdW-DF2, so their agreement shows little, and RPBE has no dispersion, so it binds large fragments too weakly. A star marks what is adsorbed. Each fragment is alone in its cell on a clean face, where a film that grows is crowded and rough. Energies are electronic, with no zero-point energy unless they say so. The slab is Al64Ti48, with its lowest 64 atoms held, in a cell of 1.83 nm² by 27.5 Å, with a dipole correction. Its k-mesh is 2×2 shifted for structures and 2×2 shifted for energies, which are extrapolated from a Gaussian smearing of 0.2 eV. Each energy had a search for lower electronic states. rev-vdW-DF2's also tested for a magnet, and the other methods have spin only where it found one. Free molecules and solids were relaxed in rev-vdW-DF2 too, in cells and meshes of their own, and each method has one cutoff for them and the slab. Atoms count as bonded within 1.22 times the sum of their covalent radii plus 0.1 Å, and hollows of different stacking aren't told apart. Wavenumbers are with the slab held still, so by the reduced mass the stretch of a bond to one of its atoms is too low, by up to about half where that atom is much the lighter.", "search": "The learned potential PET-MAD relaxed 112 starts, which were made by docking it at random sites. It then tried 96 changes to the lowest. Another learned potential relaxed 144 more starts. DFT relaxed 4 of the proposed structures.", "known_errors": ["Against 9 binding energies of H, O and small molecules on Ru, Rh and Ir, derived from measurements, the mean absolute error was 0.33 eV (29% of the mean size) in rev-vdW-DF2, 0.49 (43%) in r²SCAN+rVV10, 0.33 (29%) in optB88-vdW and 0.29 (25%) in RPBE. In rev-vdW-DF2, all of them were too strong. RPBE's error is mostly that of NH₃ and two alkanes, which it binds too weakly or not at all. In rev-vdW-DF2, 7 differences between them of over 0.2 eV (0.61 on average) were 25% off, and 100% had the right sign. So rev-vdW-DF2 missed our pass mark (0.2 eV and 25%, with differences under 50% off and 85% right in sign). Trends between faces are barely tested. No measured case had a halogen, a precursor or a large ligand, or was on Mo or a compound.", "In all 26 whole reactions that were checked against tabulated enthalpies (of metal halides, carbonyls and RuO₄), all four methods put the way from the gaseous precursor to the film too far uphill, by a mean 1.6 to 1.9 eV a molecule (47% to 57% of the mean size). Their spread doesn't show this error, and how it's shared among the steps is unknown.", "A random 75 early fragments were searched again, about three times as hard and from another seed. In rev-vdW-DF2 that found a state over 0.1 eV lower (3% of a mean formation energy) in 6 of them, by at most 0.8 eV. The larger ones among them had had about 50 to 65 starts on PET-MAD, where later ones have 112."], "first_starts_that_became_something_else_on_PET-MAD": {"Al(C2H5)(Cp)* + C2H5*": 4, "Al(C2H5)* + (Cp)* + C2H5*": 2, "Al(cyclo[CH(CH2CH3)CHCHCHCH])(C2H5)*": 2, "Al(cyclo[CH(CH3)CHCHCHCHCH])(C2H5)* + H*": 1}, "adsorption_energy_eV": {"reaction": "Al(C2H5)2Cp(g) → Al(C2H5)2(Cp)*", "rev-vdW-DF2": -1.2, "r²SCAN+rVV10": -1.31, "optB88-vdW": -1.19, "RPBE": 0.27, "range": "1.58 eV, 159% of their mean size (0.12 eV without RPBE)", "signs": "differ, but only by RPBE's"}, "formation_energy_eV": {"reaction": "Al(solid) + 9 CH4(g) → Al(C2H5)2(Cp)* + 10.5 H2(g)", "rev-vdW-DF2": 7.43, "r²SCAN+rVV10": 8.36, "optB88-vdW": 7.22, "RPBE": 10.01, "range": "2.79 eV, 34% of their mean size (1.14 eV without RPBE)", "signs": "agree"}, "desorption": {"about": "Whole, by detailed balance with an ideal gas, assuming that every collision sticks with no barrier, on 15 sites a nm². It may react sooner. The adsorbate's atoms vibrate harmonically on a rigid slab, with imaginary modes and those under 50 cm⁻¹ raised to that, which understates the entropy of what is loosely bound.", "°C": [200, 300, 400], "rev-vdW-DF2_zero_point_change_on_adsorbing_eV": -0.0, "free_energy_of_adsorption_at_10_Pa_eV": {"rev-vdW-DF2": [0.3, 0.61, 0.91], "r²SCAN+rVV10": [0.19, 0.5, 0.8], "optB88-vdW": [0.31, 0.61, 0.92]}, "log10_rate_constant_per_s": {"rev-vdW-DF2": [7.1, 9.1, 10.6], "r²SCAN+rVV10": [5.8, 8.1, 9.7], "optB88-vdW": [7.1, 9.2, 10.6], "range": [1.3, 1.1, 0.9]}, "unbound_at_this_structure_or_too_weakly_bound_for_a_rate_in": ["RPBE"]}, "in_rev-vdW-DF2": {"bonded": "Al to 2 Al and 1 Ti; C to 1 Al (×2)", "bonds_to_the_slab_Å": {"Al1–Al(s)": [2.65, 2.75], "Al1–Ti(s)": [2.95], "C2–Al(s)": [2.25], "C20–Al(s)": [2.54]}, "own_bonds_Å": {"Al1–C2": 2.22, "C2–C5": 1.54, "Al1–C9": 2.06, "C9–C12": 1.54, "C16–C18": 1.39, "C18–C20": 1.44, "C20–C22": 1.4, "Al1–C24": 2.14, "C16–C24": 1.45, "C22–C24": 1.44}, "bader_charge_e": -0.83, "bader_charges_e": {"Al1": 1.51, "C2": -0.82, "C5": 0.02, "C9": -0.64, "C12": 0.03, "C16": -0.09, "C18": -0.1, "C20": -0.2, "C22": -0.13, "C24": -0.45}, "work_function_eV": {"clean": 4.27, "with_it": 3.99}, "d_band_centre_of_the_bonded_atoms_when_clean_eV": 1.13, "largest_move_of_a_slab_atom_Å": 0.17, "wavenumbers_cm-1": "40 60 70 87 103 110 117 129 135 151 157 164 181 205 241 247 256 300 342 366 451 484 570 592 602 735 744 761 819 825 856 874 887 907 934 957 962 978 983 1003 1044 1061 1108 1151 1161 1186 1235 1237 1316 1357 1361 1371 1374 1385 1406 1441 1442 1446 1457 1461 2829 2844 2899 2914 2921 2941 2962 2965 2993 2999 3052 3116 3121 3133 3139", "poses_and_their_eV_above_it_on_the_structures_mesh": [["Al to 2 Al and 1 Ti; C to 1 Al (×2)", 0.0], ["Al to 2 Al and 1 Ti; C to 1 Al", 0.0]], "structure_Å": "Al1 0.00 0.00 1.73; C2 -2.10 -0.30 2.42; H3 -1.60 -0.91 3.19; H4 -2.86 -1.03 2.07; C5 -2.81 0.90 3.07; H6 -3.01 1.71 2.35; H7 -3.78 0.61 3.51; H8 -2.21 1.33 3.88; C9 0.87 -1.62 2.66; H10 0.51 -2.59 2.27; H11 1.94 -1.59 2.37; C12 0.74 -1.69 4.19; H13 1.22 -2.60 4.60; H14 -0.31 -1.71 4.53; H15 1.23 -0.83 4.69; C16 1.96 1.49 3.12; H17 2.62 0.67 3.40; C18 2.36 2.72 2.62; H19 3.39 3.04 2.43; C20 1.19 3.53 2.43; H21 1.18 4.58 2.14; C22 0.07 2.79 2.81; H23 -0.95 3.15 2.87; C24 0.52 1.47 3.20; H25 -0.01 0.90 3.98; Ti(s) 0.26 0.47 -1.17; Al(s) -2.11 -0.35 0.17; Al(s) 0.19 -2.07 -0.05; Al(s) 0.28 2.94 0.14"}, "doubts": ["Some of these results are doubtful; see the notes after them."], "notes_on_the_results": {"doubts": ["In DFT 2 of its 4 starts didn't stay whole, and the lowest of those became Al(C2H5)* + (Cp)* + C2H5*, so this minimum may be a high and short-lived one, whose energy is no guide to how strongly the face binds it."]}, "run_times": ["a search for a fragment's poses with the learned potential PET-MAD (137 atoms): 1,822 s on 16 vCPUs (AMD EPYC).", "relaxations with a learned potential, and not DFT (137 atoms): 33 s on one shared H100.", "rev-vdW-DF2 relaxation of a slab, 5 runs (112 to 137 atoms): 58 to 714 s each on 16 vCPUs (AMD EPYC).", "rev-vdW-DF2 single point on a slab, with a search for lower electronic states, 3 runs (112 to 137 atoms): 32 to 533 s each on 16 vCPUs (AMD EPYC).", "r²SCAN+rVV10 single point on a slab, with a search for lower electronic states, 2 runs (112 to 137 atoms): 96 to 500 s each on 16 vCPUs (AMD EPYC, Intel Xeon).", "optB88-vdW single point on a slab, with a search for lower electronic states, 2 runs (112 to 137 atoms): 53 to 274 s each on 16 vCPUs (AMD EPYC, Intel Xeon).", "RPBE single point on a slab, with a search for lower electronic states, 2 runs (112 to 137 atoms): 35 to 135 s each on 16 vCPUs (AMD EPYC, Intel Xeon).", "rev-vdW-DF2 force constants of an adsorbate by finite differences in the DFT code, 5 runs (137 atoms): 740 to 3,109 s each on 16 vCPUs (AMD EPYC, Intel Xeon)."]}